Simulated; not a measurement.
{"formula": "BP0.762As0.238O4", "space_group": "I-4", "property": "random alloy", "of": {"alloy": "BP1-xAsxO4", "x": 0.238}, "method": {"name": "r²SCAN on a special quasirandom cell of 126 atoms, at 0 K and without the entropy of mixing; the gap is HSE06's without spin–orbit coupling, self-consistent on one k-point, plus what a dense mesh adds in the end members, and with degenerate band edges averaged", "program": "The DFT code, and icet 4.0 for the arrangement"}, "notes": ["In our tests two codes' mixing energies differed by up to 1.3 meV per atom, which here would be 0.04 eV in the interaction parameter.", "The distances are means over each shared site's 4 nearest atoms."], "caution": "Some of these results are doubtful; see the notes after them.", "values": {"band_gap_eV": 7.77, "band_gap_with_spin_orbit_eV": 7.77, "gap_type": null, "bowing_at_this_x_eV": null, "end_members_gaps_in_this_structure_eV": {"BPO4": 9.52, "BAsO4": 6.86}, "mixing_energy_meV_per_atom": 2.2, "interaction_parameter_eV_per_shared_site": 0.072, "formation_energy_eV_per_atom": -2.322, "density_g_per_cm3": 3.0, "volume_Å3_per_atom": 10.73, "volume_above_vegards_law_percent": 0.1, "mean_nearest_neighbour_distances_Å": {"P–O": 1.53, "As–O": 1.68}}, "structure": {"cell": {"a": 4.384, "c": 6.698}, "sites": [["B", "2a", 0, 0, 0], [{"P": 0.762, "As": 0.238}, "2c", 0, 0.5, 0.25], ["O", "8g", 0.1429, 0.2374, 0.1217]], "relaxed_in": "r²SCAN", "starting_structure": "one between the relaxed BPO4 and BAsO4, both begun in the structure of BPO4, which is a measured one from the Crystallography Open Database"}, "ground_state": {"method": "r²SCAN", "program": "dft", "energy_above_hull_meV_per_atom": 2}, "notes_on_the_results": {"notes": ["The conduction bottom has only 48% of its weight at Γ, unlike an end member's, so the gap counts as neither direct nor indirect. It may be narrower in a larger cell.", "The bowing has no value, since a band edge is unlike the end members'. Taken as they stand, the gaps would give 6.19 eV.", "The structure is the supercell's average, in BPO4's symmetry, and the atoms lie up to 0.19 Å from its sites. A learned potential took the relaxation's first steps, and DFT finished it.", "The formation energy is relative to α-rhombohedral B, black As (not its usual form), black P (measured enthalpies usually start from red P or else from white P, which lies higher) and O₂ molecules."], "on_the_method": {"known_error": "In our tests on 19 crystals other than halides to which it gave over 6 eV, HSE06 missed the measured gap, mostly an edge of absorption, by 0.65 eV on average, and was usually too narrow."}}, "run_times": {"this_property": ["r²SCAN single point, 2 runs (6 atoms): 6 s (576 k-points) and 7 s (144 k-points, spin-polarised) on 4 vCPUs (AMD EPYC).", "r²SCAN relaxation (6 atoms, 144 k-points, 6 steps): 7 s on 4 vCPUs (AMD EPYC).", "r²SCAN single point with band energies, 2 runs (6 atoms, 144 k-points): 6 s (bands at 126 k-points) and 6 s (bands at 21 k-points) on 4 vCPUs (AMD EPYC).", "The learned potential PET-MAD, first guess at the structure, which DFT may not use (6 atoms): 10 s on 4 vCPUs (AMD EPYC).", "r²SCAN single point, 4 runs (6 atoms): from 6 s (5×5×5 k-mesh, spin-polarised) to 8 s (168 k-points) on 4 vCPUs (AMD EPYC), summing to 29 s.", "r²SCAN relaxation (6 atoms, 5×5×5 k-mesh, 6 steps): 8 s on 4 vCPUs (AMD EPYC).", "r²SCAN relaxation (126 atoms, 2×2×2 k-mesh, 4 steps): 43 s on 16 vCPUs (AMD EPYC).", "r²SCAN single point with band energies, 5 runs (6 atoms): from 5 s (21 k-points, bands at 4 k-points) to 9 s (5×5×5 k-mesh, bands at 128 k-points) on 4 vCPUs (AMD EPYC), summing to 31 s.", "r²SCAN single point with band energies (126 atoms, 1 k-point, bands at 10 k-points): 31 s on 16 vCPUs (AMD EPYC).", "The learned potential PET-MAD, relaxations of the shaken end members, with the choice of their supercell (126 atoms): 86 s on 4 vCPUs (AMD EPYC).", "HSE06 single point with band energies, 4 runs (6 atoms, bands at 4 k-points): from 5 s (75 k-points) to 7 s (21 k-points) on 16 vCPUs (AMD EPYC), summing to 23 s.", "icet and the learned potential PET-MAD, search for a special quasirandom structure, and its relaxation to start DFT from (126 atoms): 49 s on 4 vCPUs (AMD EPYC).", "r²SCAN+SOC single point with band energies, 2 runs (6 atoms, 21 k-points, bands at 4 k-points): 6 to 8 s each on 4 vCPUs (AMD EPYC).", "HSE06 single point with unfolded bands (126 atoms, 1 k-point, bands at 4 k-points): 19 min on 16 vCPUs (AMD EPYC).", "Together these used 5.7 vCPU-hours.", "Its runs, timed or not, include those on its pure end members."]}}